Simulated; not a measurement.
{"material": "amorphous SiO₂/largely crystalline HfO₂ with an oxide layer of 50% Be and 50% P, at 3.6×10¹⁴ cations/cm²", "family": "thinner and thicker dipole layers between amorphous silica and largely crystalline hafnia", "design": {"dopant": "P", "codopant": "Be", "share": 50, "cations": 4}, "added_cations_1e14_per_cm2": {"Be": 1.81, "P": 1.81}, "method": "Learned potentials made this structure. NEP89 quenched the two films, and PET-MAD relaxed them, and then, with every mass set to 25 u, melted the middle of the stack at 5000 K, held it at 3200 K for 4.5 ps, cooled it to 1400 K in 9 ps and then to 100 K, and relaxed it. r²SCAN at 500 eV (PAW, Γ point, dipole correction) then relaxed it for up to 12 steps, towards 0.12 eV/Å. Atoms tagged 0 stayed where the potentials put them, and those tagged 2 moved as one body. The undoped stacks' and crystalline oxides' values were calculated beforehand in the DFT code, with the same PAW files. A threshold shift is the vacuum step of a blank, which is the same stack with a layer of HfO₂, less this stack's. In trials with P alone, at eight cations a cell, no chain of bonds joined the silica to the hafnia in 3 of 16 cells. The shift of such a cell is that of two separate faces with the oxide between them, and not of a bonded gate stack. The blank's layer has as many cations as this one. What HSE06 adds to the blank is taken from a blank with eight. No cell was tested for whether bonds still join the silica to the hafnia.", "check_against_measurements": "At this dose the method failed its check. With La, Al and Y, mean shifts from the blank were 0.165 V off, where predicting no shift gives 0.166, though the three came out in the measured order. From the stack with no layer, which wasn't the check's zero, they were 0.05 V off. The measured values were interpolated or scaled from other doses, and the other elements and quantities are unchecked at this one. No measured shift was compared for Be. No measured shift was compared for P.", "limits": "There is no silicon channel, gate metal or fixed charge, and the layer was put at the interface by hand. The potentials have no explicit long-range electrostatics. PET-MAD's energies favour large dipoles more than r²SCAN's do, so it probably exaggerates differences between layers. The slab's free faces can set its gap. The melt's height is fixed by an assumed volume for each oxide, which the added thickness mostly repeats.", "note": "This is one small glass. Its step scatters from glass to glass by 0.6 to 1.2 V, depending on the layer, so only the mean of many is a prediction. A state's shares are as the DFT code divides it among the atoms, and another division would give other shares.", "zero_of_the_shifts": "The blank only adds HfO₂ to HfO₂, which should shift nothing, yet its vacuum step lies 0.21 ± 0.05 V from that of the stack with no layer, for an unknown cause. So the zero of these shifts is unsure by about that much, and those from the blank were mostly more negative than the measured ones. This layer's mean shift is negative from the blank and positive from the stack with no layer, so the calculation doesn't show which way it moves a threshold.", "threshold_shift_of_all_cells_V": {"mean": -0.17, "standard_error": 0.089, "cells": 127, "mean_from_the_stack_with_no_layer": 0.041}, "r2SCAN": {"vacuum_step_hafnia_less_silica_eV": 0.11, "slab_gap_eV": 3.803, "highest_filled_state_shares": {"O": 0.95, "Si": 0.0, "Hf": 0.05, "Be": 0.0, "P": 0.0}, "lowest_empty_state_shares": {"O": 0.64, "Si": 0.18, "Hf": 0.18, "Be": 0.0, "P": 0.0}, "threshold_shift_V": -1.722, "largest_force_left_eV_per_angstrom": 0.073, "dopants": {"Be": {"effective_coordination_number": 3.83, "oxygen_bond_angstrom": 1.624, "share_of_its_oxygens_on_Si": 0.38, "share_of_its_oxygens_on_Hf": 0.88}, "P": {"effective_coordination_number": 3.99, "oxygen_bond_angstrom": 1.544, "share_of_its_oxygens_on_Si": 0.0, "share_of_its_oxygens_on_Hf": 1.0}}, "Si_O_Si_bridges": 45, "oxygens_on_one_Si": 6, "O_O_bonds": 0}, "structure_from_the_learned_potentials": {"cell_angstrom": [10.5, 10.5, 28.0], "elements": "O O O O O O Si O O O O Si O Si O O O O O O Si Si O O O Si O O Si Si O O Si O O O Si Si O O O Si O Si O Si O O O O O Si Si Si O O Si Si O Si O Si O Si O O O Si O O O Si O Hf Hf O O Hf O Hf Hf O O Hf O O Hf O O O O O Hf Hf Hf O O O O O O Hf O Hf O O O Hf O Hf O Hf Hf Hf O O Hf O O O O O O Hf O O O O O O O O Hf O O O Hf Hf O O Hf Hf O O Be O P O Be O P O O O O", "tags": "01110010100100101010101110010100001011001011010001100111001001001101110112221122112222222111111122212222122211122111112121111222112112212122211111111111111", "positions_angstrom": [[5.513, 0.102, 5.712], [9.653, 0.631, 9.975], [1.078, 5.957, 13.601], [6.665, 7.19, 10.289], [1.048, 9.253, 6.475], [4.401, 6.578, 8.6], [4.334, 3.413, 9.808], [0.268, 1.223, 5.67], [5.431, 0.875, 12.714], [9.171, 1.807, 7.657], [7.974, 6.078, 5.542], [4.159, 1.716, 12.289], [6.774, 4.021, 6.521], [9.333, 6.546, 8.284], [8.041, 0.583, 12.118], [2.059, 8.61, 8.789], [8.814, 8.851, 11.04], [5.366, 3.629, 8.602], [9.296, 6.635, 9.87], [2.837, 3.448, 9.162], [5.309, 7.6, 9.514], [8.251, 4.642, 6.321], [4.626, 4.567, 10.922], [8.255, 6.47, 12.211], [3.919, 3.132, 13.039], [6.03, 10.327, 8.726], [4.247, 4.987, 6.558], [6.277, 10.489, 10.333], [10.263, 1.562, 8.809], [2.572, 8.33, 10.322], [8.074, 7.434, 7.729], [4.642, 2.486, 6.303], [9.298, 1.867, 6.036], [9.106, 3.44, 5.599], [2.836, 9.767, 17.373], [2.879, 0.58, 6.211], [6.546, 10.452, 11.96], [1.885, 5.832, 12.182], [4.71, 0.629, 8.185], [7.489, 8.835, 5.616], [2.723, 0.968, 12.902], [4.408, 0.924, 6.595], [1.86, 7.12, 11.186], [1.6, 0.489, 11.732], [7.22, 0.104, 7.672], [4.63, 4.564, 12.547], [5.75, 8.758, 8.489], [9.016, 5.047, 7.71], [2.831, 7.26, 6.655], [1.59, 1.888, 10.954], [2.26, 9.751, 11.019], [1.318, 0.357, 6.591], [1.547, 7.996, 7.381], [1.532, 3.31, 10.16], [3.429, 5.679, 12.927], [1.548, 4.509, 11.279], [7.268, 7.373, 6.296], [4.265, 6.544, 6.978], [6.466, 9.056, 12.754], [5.257, 3.793, 6.99], [1.049, 0.831, 8.128], [6.633, 8.422, 14.292], [5.643, 7.14, 6.336], [7.098, 10.354, 6.06], [4.332, 2.028, 10.706], [4.166, 8.14, 10.541], [0.276, 7.023, 7.664], [9.276, 10.367, 11.355], [6.395, 6.824, 14.137], [0.187, 3.077, 9.315], [8.124, 0.929, 5.398], [8.208, 7.307, 10.894], [2.1, 4.804, 19.005], [0.439, 1.955, 22.171], [0.44, 7.21, 22.169], [5.692, 3.108, 22.592], [0.061, 4.204, 16.856], [7.624, 5.809, 18.477], [9.193, 8.36, 22.594], [9.19, 9.795, 21.065], [0.23, 0.841, 18.113], [5.766, 10.099, 18.943], [2.184, 8.358, 22.595], [7.439, 7.212, 22.174], [7.439, 0.706, 20.584], [3.939, 0.706, 20.582], [2.19, 4.544, 21.072], [5.69, 8.359, 22.602], [9.19, 5.918, 22.542], [5.712, 5.116, 18.849], [1.546, 7.767, 18.21], [0.14, 0.081, 12.29], [8.732, 8.271, 16.68], [6.56, 5.168, 15.566], [7.491, 0.652, 18.5], [10.17, 6.674, 16.216], [7.443, 3.432, 20.778], [3.94, 5.957, 20.587], [0.443, 5.949, 20.59], [9.156, 2.007, 17.819], [0.441, 3.423, 20.78], [3.939, 7.208, 22.174], [5.687, 0.668, 22.539], [2.188, 9.793, 21.064], [6.334, 2.285, 18.016], [0.439, 8.673, 20.771], [2.192, 5.916, 22.544], [5.691, 4.548, 21.068], [4.514, 7.723, 18.008], [2.037, 3.433, 17.357], [8.172, 8.602, 14.798], [5.689, 9.796, 21.07], [9.193, 4.546, 21.071], [1.731, 2.41, 14.427], [2.504, 4.0, 15.196], [9.29, 4.641, 18.946], [0.352, 6.024, 18.216], [9.153, 7.214, 18.495], [2.188, 3.105, 22.6], [4.051, 3.275, 17.548], [3.94, 3.431, 20.783], [1.312, 1.736, 16.179], [7.199, 6.866, 16.785], [3.963, 5.934, 18.363], [6.042, 4.686, 13.231], [9.188, 0.665, 22.538], [3.94, 8.68, 20.785], [0.439, 0.699, 20.586], [7.383, 9.768, 17.071], [2.222, 5.673, 16.96], [7.438, 5.958, 20.59], [5.48, 8.982, 15.287], [5.004, 9.5, 17.169], [9.19, 3.107, 22.597], [5.688, 5.917, 22.542], [4.752, 1.058, 16.54], [7.44, 1.962, 22.167], [2.92, 6.09, 15.197], [7.439, 8.68, 20.783], [2.188, 0.663, 22.536], [3.938, 1.958, 22.168], [10.119, 5.066, 14.933], [1.563, 2.104, 18.69], [9.257, 10.151, 18.946], [9.142, 3.618, 17.607], [0.4, 9.492, 16.84], [5.239, 2.448, 16.955], [4.631, 5.798, 16.061], [7.32, 5.862, 13.214], [5.757, 3.257, 15.755], [1.774, 8.726, 17.014], [7.869, 4.416, 16.978], [8.266, 5.114, 14.393], [2.228, 7.984, 15.724], [0.115, 3.282, 14.012]]}, "structure_after_r2SCAN": {"cell_angstrom": [10.5, 10.5, 28.0], "elements": "O O O O O O Si O O O O Si O Si O O O O O O Si Si O O O Si O O Si Si O O Si O O O Si Si O O O Si O Si O Si O O O O O Si Si Si O O Si Si O Si O Si O Si O O O Si O O O Si O Hf Hf O O Hf O Hf Hf O O Hf O O Hf O O O O O Hf Hf Hf O O O O O O Hf O Hf O O O Hf O Hf O Hf Hf Hf O O Hf O O O O O O Hf O O O O O O O O Hf O O O Hf Hf O O Hf Hf O O Be O P O Be O P O O O O", "tags": "01110010100100101010101110010100001011001011010001100111001001001101110112221122112222222111111122212222122211122111112121111222112112212122211111111111111", "positions_angstrom": [[5.513, 0.102, 5.712], [9.673, 0.645, 9.976], [1.057, 6.155, 13.489], [6.68, 7.189, 10.271], [1.048, 9.253, 6.475], [4.401, 6.578, 8.6], [4.328, 3.422, 9.8], [0.268, 1.223, 5.67], [5.527, 1.043, 12.701], [9.171, 1.807, 7.657], [7.974, 6.078, 5.542], [4.188, 1.786, 12.297], [6.774, 4.021, 6.521], [9.333, 6.546, 8.284], [8.093, 0.632, 12.1], [2.059, 8.61, 8.789], [8.83, 8.888, 10.991], [5.366, 3.629, 8.602], [9.304, 6.651, 9.859], [2.837, 3.448, 9.162], [5.315, 7.598, 9.519], [8.251, 4.642, 6.321], [4.597, 4.62, 10.854], [8.305, 6.535, 12.192], [3.883, 3.23, 12.982], [6.03, 10.327, 8.726], [4.247, 4.987, 6.558], [6.307, 10.586, 10.297], [10.263, 1.562, 8.809], [2.596, 8.409, 10.308], [8.074, 7.434, 7.729], [4.642, 2.486, 6.303], [9.298, 1.867, 6.036], [9.106, 3.44, 5.599], [2.772, 10.061, 17.166], [2.879, 0.58, 6.211], [6.578, 10.569, 11.918], [1.853, 5.937, 12.097], [4.71, 0.629, 8.185], [7.489, 8.835, 5.616], [2.784, 1.009, 12.893], [4.408, 0.924, 6.595], [1.824, 7.232, 11.125], [1.648, 0.543, 11.737], [7.22, 0.104, 7.672], [4.594, 4.664, 12.475], [5.75, 8.758, 8.489], [9.016, 5.047, 7.71], [2.831, 7.26, 6.655], [1.56, 1.985, 11.033], [2.342, 9.868, 10.944], [1.318, 0.357, 6.591], [1.547, 7.996, 7.381], [1.52, 3.355, 10.148], [3.402, 5.79, 12.803], [1.526, 4.618, 11.19], [7.268, 7.373, 6.296], [4.265, 6.544, 6.978], [6.412, 9.14, 12.607], [5.257, 3.793, 6.99], [1.049, 0.831, 8.128], [6.593, 8.558, 14.161], [5.643, 7.14, 6.336], [7.098, 10.354, 6.06], [4.33, 2.053, 10.703], [4.18, 8.161, 10.536], [0.276, 7.023, 7.664], [9.317, 10.382, 11.359], [6.373, 6.961, 14.007], [0.193, 3.08, 9.289], [8.124, 0.929, 5.398], [8.224, 7.35, 10.873], [2.079, 5.086, 18.792], [0.419, 2.263, 21.962], [0.42, 7.518, 21.96], [5.672, 3.416, 22.383], [0.013, 4.444, 16.674], [7.603, 6.098, 18.304], [9.173, 8.667, 22.384], [9.17, 10.102, 20.856], [0.211, 1.119, 17.906], [5.744, 10.364, 18.732], [2.165, 8.665, 22.386], [7.419, 7.519, 21.965], [7.419, 1.013, 20.375], [3.919, 1.013, 20.373], [2.17, 4.852, 20.863], [5.67, 8.667, 22.392], [9.17, 6.225, 22.333], [5.681, 5.41, 18.642], [1.507, 8.052, 17.988], [0.197, 0.062, 12.265], [8.712, 8.559, 16.518], [6.509, 5.382, 15.473], [7.472, 0.918, 18.293], [10.11, 6.924, 16.01], [7.423, 3.74, 20.568], [3.92, 6.264, 20.378], [0.423, 6.256, 20.38], [9.134, 2.287, 17.656], [0.421, 3.73, 20.571], [3.919, 7.515, 21.964], [5.667, 0.975, 22.33], [2.169, 10.1, 20.855], [6.281, 2.508, 17.789], [0.42, 8.98, 20.562], [2.172, 6.223, 22.334], [5.671, 4.856, 20.859], [4.441, 8.005, 17.801], [2.001, 3.698, 17.175], [8.131, 8.803, 14.62], [5.669, 10.104, 20.86], [9.173, 4.854, 20.862], [1.727, 2.646, 14.266], [2.468, 4.241, 15.037], [9.285, 4.935, 18.753], [0.33, 6.311, 18.031], [9.138, 7.504, 18.301], [2.168, 3.412, 22.391], [4.003, 3.485, 17.347], [3.92, 3.738, 20.574], [1.258, 1.984, 16.0], [7.164, 7.137, 16.629], [3.931, 6.213, 18.169], [6.018, 4.824, 13.098], [9.169, 0.973, 22.328], [3.921, 8.987, 20.575], [0.419, 1.006, 20.376], [7.325, 10.037, 16.856], [2.136, 5.957, 16.75], [7.419, 6.266, 20.38], [5.423, 9.146, 15.107], [4.97, 9.76, 16.98], [9.17, 3.415, 22.388], [5.668, 6.225, 22.333], [4.7, 1.288, 16.288], [7.42, 2.269, 21.958], [2.882, 6.355, 15.037], [7.419, 8.987, 20.574], [2.168, 0.97, 22.327], [3.919, 2.265, 21.959], [10.061, 5.275, 14.795], [1.533, 2.378, 18.501], [9.235, 10.402, 18.708], [9.11, 3.888, 17.459], [0.35, 9.74, 16.593], [5.182, 2.666, 16.739], [4.572, 6.032, 15.928], [7.293, 5.945, 13.136], [5.693, 3.482, 15.545], [1.733, 9.004, 16.79], [7.808, 4.652, 16.863], [8.202, 5.212, 14.305], [2.207, 8.266, 15.508], [0.128, 3.521, 13.82]]}, "run_times": ["melt and quench of 2 cells with the learned potential PET-MAD, 64 runs (155 atoms): 3,953 to 5,178 s each on 4 vCPUs (AMD EPYC).", "r²SCAN relaxation, 128 runs (155 atoms): 99 to 904 s each on 16 vCPUs (AMD EPYC, Intel Xeon).", "HSE06 single point, 3 runs (155 atoms): 358 to 512 s each on 16 vCPUs (AMD EPYC)."]}